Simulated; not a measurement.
{"material": "amorphous SiO₂/largely crystalline HfO₂ with an oxide layer of 50% Al and 50% Lu", "family": "dipole layers between amorphous silica and largely crystalline hafnia", "design": {"dopant": "Al", "codopant": "Lu", "share": 50}, "added_cations_1e14_per_cm2": {"Al": 3.63, "Lu": 3.63}, "method": "Learned potentials made this structure. NEP89 quenched the two films, and PET-MAD relaxed them, and then, with every mass set to 25 u, melted the middle of the stack at 5000 K, held it at 3200 K for 4.5 ps, cooled it to 1400 K in 9 ps and then to 100 K, and relaxed it. r²SCAN at 500 eV (PAW, Γ point, dipole correction) then relaxed it for up to 12 steps, towards 0.12 eV/Å. Atoms tagged 0 stayed where the potentials put them, and those tagged 2 moved as one body. The undoped stacks' and crystalline oxides' values were calculated beforehand in the DFT code, with the same PAW files. A threshold shift is the vacuum step of a blank, which is the same stack with a layer of HfO₂, less this stack's.", "check_against_measurements": "This method missed its check: for six elements, differences between mean shifts were 0.32 V off, where 0.25 was allowed and predicting no change gives 0.44. That supports a large change's direction, and not its size. The other quantities are unchecked. Measured with Al alone, in other stacks: +40 mV for each 10¹⁴/cm² (Suarez-Segovia et al., IEEE Electron Device Letters), and +0.12 V for 0.56 nm of its oxide (Zheng et al., IEEE Transactions on Electron Devices, 2022). No measured shift was compared for Lu.", "limits": "There is no silicon channel, gate metal or fixed charge, and the layer was put at the interface by hand. The potentials have no explicit long-range electrostatics. PET-MAD's energies favour large dipoles more than r²SCAN's do, so it probably exaggerates differences between layers. The slab's free faces can set its gap. The melt's height is fixed by an assumed volume for each oxide, which the added thickness mostly repeats.", "note": "This is one small glass. Its step scatters from glass to glass by 0.6 to 1.2 V, depending on the layer, so only the mean of many is a prediction. A state's shares are as the DFT code divides it among the atoms, and another division would give other shares.", "zero_of_the_shifts": "The blank only adds HfO₂ to HfO₂, which should shift nothing, yet its vacuum step lies 0.26 ± 0.05 V from that of the stack with no layer, for an unknown cause. So the zero of these shifts is unsure by about that much, and those from the blank were mostly more negative than the measured ones. This layer's mean shift is negative from the blank and positive from the stack with no layer, so the calculation doesn't show which way it moves a threshold.", "threshold_shift_of_all_cells_V": {"mean": -0.135, "standard_error": 0.084, "cells": 128, "mean_from_the_stack_with_no_layer": 0.13}, "r2SCAN": {"vacuum_step_hafnia_less_silica_eV": -2.147, "slab_gap_eV": 3.374, "highest_filled_state_shares": {"O": 0.93, "Si": 0.0, "Hf": 0.0, "Al": 0.05, "Lu": 0.02}, "lowest_empty_state_shares": {"O": 0.39, "Si": 0.0, "Hf": 0.61, "Al": 0.0, "Lu": 0.0}, "threshold_shift_V": 0.808, "largest_force_left_eV_per_angstrom": 0.079, "dopants": {"Al": {"effective_coordination_number": 4.38, "oxygen_bond_angstrom": 1.806, "share_of_its_oxygens_on_Si": 0.35, "share_of_its_oxygens_on_Hf": 0.47}, "Lu": {"effective_coordination_number": 4.91, "oxygen_bond_angstrom": 2.178, "share_of_its_oxygens_on_Si": 0.72, "share_of_its_oxygens_on_Hf": 0.28}}, "Si_O_Si_bridges": 38, "oxygens_on_one_Si": 20, "O_O_bonds": 0}, "structure_from_the_learned_potentials": {"cell_angstrom": [10.5, 10.5, 29.0], "elements": "O Si O O O O Si O O O Si O O O Si O O Si O Si O Si O O O Si O Si Si O Si Si O O O O Si O O O O O Si O O O O O Si Si Si Si O O O O O O O O Si O O Si Si Si O O Si O Si O Hf O O O Hf Hf Hf O O O Hf Hf O O O Hf Hf O O Hf O O O O Hf O O Hf Hf Hf O O O O O O Hf O Hf O O O O O Hf O Hf Hf O Hf O Hf O O O O O O Hf O Hf O O O O O Hf Hf O O O O O O O Al Al O O O O Lu O O Lu Lu Lu O Al O Al O", "tags": "10101111011001011011101010001011110111000010000100101010010000010110110022222221112212211212111112211222112221112121212121212121221122121211121111111111111111111111", "positions_angstrom": [[7.031, 10.479, 15.408], [9.276, 6.598, 8.872], [3.067, 9.335, 12.73], [2.996, 5.014, 5.155], [7.708, 2.391, 11.34], [1.03, 7.914, 12.345], [0.561, 8.175, 16.244], [2.767, 2.753, 13.62], [1.563, 6.036, 6.886], [8.848, 6.224, 10.362], [1.187, 5.323, 15.528], [9.256, 2.443, 7.44], [2.486, 1.594, 8.88], [0.653, 0.005, 13.247], [8.118, 1.306, 7.329], [9.791, 1.678, 10.004], [4.513, 3.941, 12.059], [5.619, 5.34, 8.426], [3.848, 0.799, 11.287], [2.864, 0.379, 9.99], [10.088, 4.025, 11.186], [3.418, 9.474, 7.409], [4.033, 2.415, 20.198], [8.483, 7.932, 8.354], [6.459, 2.113, 13.552], [4.455, 5.193, 5.858], [5.246, 6.572, 5.496], [1.819, 4.564, 6.223], [7.233, 9.402, 11.801], [4.248, 5.209, 7.516], [4.313, 10.39, 12.597], [0.321, 2.962, 10.243], [0.539, 4.504, 14.31], [1.656, 2.615, 11.132], [0.328, 7.123, 8.819], [6.771, 5.451, 11.988], [1.419, 9.494, 12.251], [5.735, 9.806, 12.189], [0.644, 3.569, 8.727], [4.739, 2.2, 7.572], [10.146, 8.079, 6.445], [4.772, 8.794, 6.834], [7.838, 6.62, 11.548], [6.522, 4.073, 7.907], [7.016, 1.912, 6.295], [3.622, 9.763, 9.012], [6.17, 6.789, 7.954], [7.974, 10.36, 10.758], [5.922, 2.996, 6.816], [5.887, 7.631, 6.581], [8.194, 1.357, 10.192], [8.675, 8.676, 6.928], [1.882, 8.621, 15.406], [8.685, 10.321, 6.977], [1.602, 10.13, 10.727], [0.257, 4.085, 6.12], [2.465, 3.141, 6.744], [8.714, 6.543, 12.883], [2.119, 8.528, 7.262], [7.323, 1.287, 8.744], [10.026, 3.853, 7.573], [3.101, 0.407, 6.676], [5.366, 3.873, 5.556], [5.173, 5.327, 11.532], [0.922, 7.451, 7.325], [7.878, 2.53, 12.979], [8.42, 3.954, 13.508], [9.201, 5.213, 7.974], [5.453, 0.272, 15.574], [5.318, 5.188, 9.944], [3.167, 1.871, 7.424], [7.318, 8.254, 6.091], [9.579, 2.464, 22.315], [8.224, 9.468, 23.776], [2.973, 5.964, 23.785], [8.224, 5.964, 23.777], [9.592, 5.963, 22.308], [6.922, 4.212, 23.414], [9.592, 9.465, 22.307], [6.962, 5.711, 19.416], [4.612, 7.667, 14.561], [6.291, 0.361, 18.81], [1.677, 7.714, 23.415], [6.929, 7.715, 23.407], [4.034, 5.982, 20.204], [8.165, 0.728, 21.825], [5.774, 2.466, 23.843], [2.896, 4.2, 19.684], [0.012, 6.011, 18.192], [2.916, 4.206, 21.834], [4.93, 6.329, 16.72], [1.669, 0.716, 23.422], [1.611, 5.885, 19.508], [9.327, 2.468, 20.257], [5.776, 4.88, 14.372], [4.383, 4.148, 18.345], [8.81, 10.235, 14.603], [0.521, 2.464, 23.845], [5.444, 4.212, 22.03], [0.148, 2.577, 17.626], [5.258, 6.302, 18.643], [4.339, 5.964, 22.313], [0.196, 4.212, 22.032], [5.784, 5.969, 23.835], [9.433, 5.955, 20.16], [9.029, 1.517, 13.63], [2.928, 7.716, 21.831], [5.443, 0.718, 22.031], [4.327, 2.466, 22.322], [7.429, 6.619, 15.125], [8.247, 4.157, 19.732], [6.93, 2.758, 19.154], [5.785, 9.463, 23.837], [9.888, 9.198, 15.918], [5.454, 7.716, 22.019], [6.232, 8.138, 18.912], [6.922, 0.717, 23.414], [1.433, 9.601, 19.813], [4.339, 9.466, 22.315], [2.574, 0.709, 19.811], [2.965, 2.467, 23.803], [2.412, 7.911, 19.732], [8.166, 4.205, 21.826], [8.086, 7.658, 19.631], [0.532, 5.968, 23.839], [1.227, 7.796, 17.748], [2.973, 9.467, 23.787], [9.094, 7.359, 18.034], [0.195, 0.719, 22.032], [2.914, 0.728, 21.836], [5.18, 2.146, 18.349], [4.03, 9.481, 20.215], [1.671, 4.211, 23.421], [8.216, 2.466, 23.794], [0.12, 6.581, 15.92], [0.206, 7.715, 22.022], [8.169, 9.257, 13.099], [8.179, 7.716, 21.821], [8.177, 0.836, 19.539], [3.55, 7.888, 16.188], [8.859, 9.492, 20.088], [0.531, 9.462, 23.838], [4.839, 9.576, 16.558], [3.811, 7.966, 18.285], [4.506, 6.697, 11.898], [4.532, 0.433, 14.168], [3.799, 0.596, 18.3], [7.561, 5.408, 13.875], [5.025, 9.546, 18.584], [2.143, 5.278, 12.204], [9.32, 1.164, 17.995], [9.426, 4.218, 18.085], [0.584, 1.907, 15.908], [0.745, 2.126, 13.87], [5.227, 1.78, 16.279], [7.096, 7.948, 11.114], [2.948, 7.067, 13.129], [0.076, 5.562, 12.412], [4.81, 3.036, 14.257], [2.595, 6.065, 15.21], [2.751, 3.642, 12.085], [1.656, 2.515, 19.077], [5.744, 6.439, 15.179], [1.182, 4.566, 16.994]]}, "structure_after_r2SCAN": {"cell_angstrom": [10.5, 10.5, 29.0], "elements": "O Si O O O O Si O O O Si O O O Si O O Si O Si O Si O O O Si O Si Si O Si Si O O O O Si O O O O O Si O O O O O Si Si Si Si O O O O O O O O Si O O Si Si Si O O Si O Si O Hf O O O Hf Hf Hf O O O Hf Hf O O O Hf Hf O O Hf O O O O Hf O O Hf Hf Hf O O O O O O Hf O Hf O O O O O Hf O Hf Hf O Hf O Hf O O O O O O Hf O Hf O O O O O Hf Hf O O O O O O O Al Al O O O O Lu O O Lu Lu Lu O Al O Al O", "tags": "10101111011001011011101010001011110111000010000100101010010000010110110022222221112212211212111112211222112221112121212121212121221122121211121111111111111111111111", "positions_angstrom": [[6.506, 10.726, 15.541], [9.276, 6.598, 8.872], [2.88, 9.381, 12.651], [2.996, 5.014, 5.155], [7.499, 2.59, 11.21], [0.834, 8.042, 12.237], [0.017, 8.486, 16.208], [2.458, 2.983, 13.611], [1.563, 6.036, 6.886], [8.787, 6.298, 10.382], [0.651, 5.637, 15.398], [9.256, 2.443, 7.44], [2.486, 1.594, 8.88], [0.596, 0.239, 13.042], [8.118, 1.306, 7.329], [9.681, 1.72, 10.045], [4.311, 4.03, 12.003], [5.619, 5.34, 8.426], [3.716, 0.857, 11.254], [2.813, 0.375, 9.936], [9.989, 4.04, 11.207], [3.418, 9.474, 7.409], [3.105, 2.674, 20.008], [8.483, 7.932, 8.354], [6.15, 2.135, 13.4], [4.455, 5.193, 5.858], [5.246, 6.572, 5.496], [1.819, 4.564, 6.223], [7.056, 9.498, 11.893], [4.248, 5.209, 7.516], [4.118, 10.453, 12.558], [0.221, 2.99, 10.237], [0.163, 4.814, 14.124], [1.546, 2.634, 11.106], [0.328, 7.123, 8.819], [6.601, 5.577, 11.977], [1.261, 9.62, 12.126], [5.517, 9.8, 12.214], [0.644, 3.569, 8.727], [4.739, 2.2, 7.572], [10.146, 8.079, 6.445], [4.772, 8.794, 6.834], [7.709, 6.713, 11.538], [6.522, 4.073, 7.907], [7.016, 1.912, 6.295], [3.622, 9.763, 9.012], [6.17, 6.789, 7.954], [7.811, 10.519, 10.925], [5.922, 2.996, 6.816], [5.887, 7.631, 6.581], [8.077, 1.444, 10.215], [8.675, 8.676, 6.928], [1.42, 8.943, 15.573], [8.685, 10.321, 6.977], [1.503, 10.14, 10.577], [0.257, 4.085, 6.12], [2.465, 3.141, 6.744], [8.54, 6.608, 12.897], [2.119, 8.528, 7.262], [7.323, 1.287, 8.744], [10.026, 3.853, 7.573], [3.101, 0.407, 6.676], [5.366, 3.873, 5.556], [5.027, 5.386, 11.465], [0.922, 7.451, 7.325], [7.564, 2.634, 12.856], [8.051, 3.987, 13.562], [9.201, 5.213, 7.974], [4.927, 0.477, 15.576], [5.298, 5.121, 9.922], [3.167, 1.871, 7.424], [7.318, 8.254, 6.091], [8.595, 2.726, 22.121], [7.24, 9.729, 23.581], [1.989, 6.225, 23.591], [7.239, 6.225, 23.583], [8.607, 6.224, 22.114], [5.938, 4.473, 23.22], [8.607, 9.726, 22.112], [6.055, 5.982, 19.402], [4.328, 7.78, 14.421], [5.406, 0.654, 18.746], [0.693, 7.975, 23.221], [5.944, 7.976, 23.212], [3.064, 6.234, 20.036], [7.181, 0.989, 21.631], [4.79, 2.727, 23.649], [1.94, 4.464, 19.466], [-0.89, 6.276, 17.962], [1.931, 4.468, 21.64], [4.519, 6.551, 16.613], [0.685, 0.977, 23.228], [0.668, 6.094, 19.33], [8.409, 2.736, 20.073], [5.441, 5.031, 14.299], [3.478, 4.431, 18.173], [8.267, 10.6, 14.707], [-0.463, 2.726, 23.65], [4.46, 4.473, 21.836], [-0.688, 2.85, 17.35], [4.392, 6.518, 18.548], [3.355, 6.226, 22.118], [-0.789, 4.473, 21.838], [4.799, 6.231, 23.641], [8.539, 6.22, 19.956], [8.719, 1.582, 13.404], [1.944, 7.978, 21.637], [4.459, 0.98, 21.836], [3.343, 2.727, 22.128], [7.143, 6.679, 15.126], [7.382, 4.431, 19.519], [6.063, 3.062, 18.919], [4.8, 9.724, 23.642], [9.387, 9.545, 15.896], [4.47, 7.977, 21.824], [5.332, 8.401, 18.821], [5.938, 0.978, 23.22], [0.557, 9.865, 19.673], [3.354, 9.727, 22.12], [1.681, 0.95, 19.587], [1.981, 2.728, 23.609], [1.515, 8.139, 19.507], [7.182, 4.466, 21.632], [7.197, 7.92, 19.43], [-0.452, 6.229, 23.645], [0.265, 8.094, 17.795], [1.989, 9.728, 23.592], [8.128, 7.555, 17.799], [-0.789, 0.98, 21.837], [1.93, 0.989, 21.642], [4.303, 2.428, 18.214], [3.121, 9.715, 19.995], [0.686, 4.473, 23.227], [7.232, 2.727, 23.6], [-0.393, 6.92, 15.758], [-0.778, 7.976, 21.828], [7.844, 9.387, 13.291], [7.195, 7.978, 21.627], [7.321, 1.11, 19.326], [3.134, 8.07, 15.969], [7.971, 9.762, 19.888], [-0.453, 9.723, 23.644], [4.262, 9.794, 16.512], [2.942, 8.087, 18.051], [4.346, 6.781, 11.686], [4.177, 0.563, 14.098], [2.954, 0.843, 18.091], [7.32, 5.515, 13.856], [4.188, 9.821, 18.456], [1.975, 5.384, 12.04], [8.45, 1.469, 17.761], [8.57, 4.469, 17.859], [-0.209, 2.122, 15.662], [0.388, 2.305, 13.635], [4.624, 2.001, 16.187], [7.046, 8.079, 11.112], [2.795, 7.144, 12.924], [-0.068, 5.811, 12.178], [4.528, 3.161, 14.153], [2.096, 6.359, 15.14], [2.55, 3.746, 12.021], [0.75, 2.744, 18.847], [5.452, 6.577, 15.134], [0.446, 4.833, 16.834]]}, "run_times": ["melt and quench of 2 cells with the learned potential PET-MAD, 64 runs (164 atoms): 1,995 to 9,779 s each on 4 vCPUs (AMD EPYC, Intel Xeon).", "r²SCAN relaxation, 128 runs (164 atoms): 112 to 1,323 s each on 16 vCPUs (AMD EPYC, Intel Xeon).", "HSE06 single point, 4 runs (164 atoms): 465 to 847 s each on 16 vCPUs (AMD EPYC, Intel Xeon)."]}